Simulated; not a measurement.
{"property": "capture of carriers at a defect's level", "host": "rutile TiO₂", "formula": "TiO2", "space_group": "P4_2/mnm", "defect": "Ir on a site of Ti", "symbol": "Ir_Ti", "level": "(0/-1)", "series": ["Capture at the levels of Ir_Ti in rutile TiO₂", "Capture at the (0/-1) level of Ir_Ti in rutile TiO₂, alone and with a neighbouring defect", "Capture at the (0/-1) level of defects on a site of Ti in rutile TiO₂", "Capture at the (0/-1) level of Ir on a cation's site, in several hosts"], "method": "Every value is calculated by DFT, and not measured, in our plane-wave PAW DFT code. Each is under its method's name: the screened hybrid HSE06; DD-r²SCAN, which is r²SCAN with a share of 1/ε∞ = 0.143 of unscreened exact exchange; the middle-range hybrid HISS; or plain r²SCAN, whose gap is too narrow. The cell has 144 sites, on r²SCAN's lattice, with one mean-value k-point and smooth cutoffs centred on 510 eV (HSE06 and HISS) and 570 eV (DD-r²SCAN and r²SCAN). Each charge's start came from a search of many sites, shapes and spins in r²SCAN and HSE06. HSE06 relaxed those starts. To find two states that a downhill path joins, one charge's structure is then given the other charge and relaxed. Each method relaxed both states at those spins, and followed each along the line through the minima, with closed shells kept unpolarised. Lower electronic states were searched for at both minima's structures, and not at the other points. The points take a looser SCF tolerance than the default, which moved a test's energy by under 0.2 meV. Where the carrier leaves its orbital on the defect, the difference of the two curves is extended as a straight line. Levels have Kumagai and Oba's correction (Phys. Rev. B 89, 195205), and count from that method's own band edges. The ions beyond the cell are added, as a second vibration that a point charge displaces, to the relaxation energies, Huang–Rhys factors, light, barriers and cross-sections. Cross-sections follow Alkauskas, Yan and Van de Walle (Phys. Rev. B 90, 075202), on each method's anharmonic curves. All take HSE06's electron–phonon coupling with the bands within 26 meV of the edge, uncorrected for the cell's charge, and a point charge's Sommerfeld factor at HSE06's harmonic mean mass. That analysis is by our own code. There is no spin–orbit coupling, dispersion term, vibrational entropy or narrowing of the gap by vibrations.", "lab_check": {"result": "This kind missed most of the marks that were set before it was compared with measurements. Only its levels passed. The figures are HSE06's, mostly for Si, Ge and GaN, and no gate oxide or silicon nitride was checked.", "levels": "Passed in HSE06 and DD-r²SCAN, and missed in the other two. 55 of 57 were found, and missed by 0.13 eV on average (10% of the gap), and by up to 0.67. DD-r²SCAN's missed by 0.13, HISS's by 0.18 and r²SCAN's by 0.28. Differences within a host missed by 0.14 eV, which is 90% of their mean size, though those over 0.2 eV had the right sign in 93% of pairs. The only three in oxides (Ga₂O₃ and ZnO) were all about 0.4 eV too shallow (34 to 71% of their depth). HSE06's gaps of GaN and AlN are 8% too narrow, and the other hybrids' 5 to 16% too wide. Oxides' gaps may be further off.", "relaxation_energies": "Missed. 20 were too large by 0.17 eV on average (53% of the measured mean), as an offset and not a factor, and the other hybrids' were larger still. In GaN about 0.07 eV of that comes from how the measured ones are defined. Changes within a host were good to 28%, and those over 0.1 eV had the right sign in 96% of pairs. Ten phonon energies were 37% too low, largely as they leave out the ions beyond the cell.", "light": "Missed. All 16 energies were too low, by 0.45 eV on average (17%; DD-r²SCAN's missed by 12% and HISS's by 11%) and by up to 1.3 in ZnO, though changes over 0.2 eV within a host all had the right sign. Ten widths in GaN were within 11% on average, but their order was unreliable.", "cross_sections": "Missed badly. 30 of 44 got a value. The 16 that release under three times their relaxation energy were off by a median factor of 10, and by up to 10⁵. The other 14 were off by a median factor of about 6,000, and by up to 10¹⁰ or more, nearly all too low, as were all 7 at attractive centres.", "barriers": "Missed. The cross-sections' own had a value for only 11, which missed by 0.02 eV on average, or as much as their size. Of the 16 classical barriers on the curves, 8 were under 0.1 eV, and the rest were 0.12 to 2.3 eV. So a high barrier or a small cross-section here doesn't show that the real capture is slow."}, "known_error": "A random sample, of 69 levels of 25 defects, was repeated in HSE06 in a cell about twice as large, at one k-point. In gaps over 2 eV the levels moved by 0.3% of the gap on average, the relaxation energies by 1.5% of their mean and the barriers by 5% of theirs. In narrower gaps those were 1.3%, 7% and 27%, the last mostly in a few cases. Cross-sections typically moved under twofold, but at worst by over 10⁵ (in Ge). By the later, fuller set of those repeats, about one in nine distances between the minima, and one in seven Huang–Rhys factors, moved by 10% or more. Searching 26 crossings in all coordinates changed their barriers by about 20% of their mean, and lowered 5 by over 0.1 eV. In a small cell, VASP's HSE06 repeated 172 sums of the two relaxation energies to 0.3% of their mean in the wider gaps, and to 0.5% in the narrower. In one more it ended in another electronic state, and was 55% higher. A barrier that rests on an extended curve is rough. Searching 47 defects again, with three times the random moves, found a state that was over 0.1 eV lower at 5 of their 154 stable charges (3%), all in oxides.", "definitions": "Q is the mass-weighted distance along the straight line from the higher charge's minimum (x = 0) to the lower's (x = 1). A charge's relaxation energy is its energy at the other's structure above its own minimum. Its phonon energy is from the cell's curvature along Q about that minimum, and its Huang–Rhys factor counts the phonons in its relaxation. A barrier on the curves is the least classical energy at which the two states meet, with the carrier at its band's edge. Tunnelling or a crossing off the line can make a real activation energy far lower, and a repulsive centre's field adds to it. Marcus's is (released − λ)²/4λ, for the mean relaxation energy λ, where the two are within twofold. A capture is inverted if it releases more than the final charge's relaxation energy. Light's energies are vertical ones, between the level and that band's edge. They're given where they lie in the gap and both charges keep the carrier on the defect, and don't show that it glows. A width is at half height, for a Gaussian. It takes one vibration along the line for all those in the cell, and so is narrower than they would give wherever soft and stiff ones both take part. A cross-section is for direct capture by many phonons alone, into one final structure, and is the coefficient over √(3kT/m), with the density-of-states mass. It leaves out capture through excited or hydrogen-like states, other vibrations, Auger capture and light, so a real one can be far larger. The carrier is taken to be in its band, though many oxides trap holes by themselves. A host's atom between the sites, with an empty site beside it, has sometimes just swung aside by about 1 Å, with its bonds whole. A small v is a vacancy.", "notes_with_values_in_HSE06_unless_they_name_another_method": ["This host has a very soft polar vibration, so its values depend more than most on the cell and the lattice.", "In this host HSE06 traps a hole with no defect, about 0.23 eV from its band's edge, and an electron about 0.21 eV from its own. So a defect binds one only by as much as its level is deeper than that."], "band_gap_eV": {"HSE06": 3.42, "DD-r²SCAN": 3.47, "HISS": 4.16, "r²SCAN": 2.22}, "level_above_valence_band_eV": {"HSE06": 1.88, "DD-r²SCAN": 1.94, "HISS": 2.4, "r²SCAN": 1.23}, "distance_between_the_minima_u½Å": {"HSE06": 2.48, "DD-r²SCAN": 1.59, "HISS": 1.1, "r²SCAN": 1.21}, "longest_move_of_an_atom_Å": {"HSE06": 0.12, "DD-r²SCAN": 0.09, "HISS": 0.07, "r²SCAN": 0.07}, "part_of_each_relaxation_energy_from_ions_beyond_the_cell_eV": 0.26, "states": [{"charge": 0, "net_spin_μB": 1, "structure_in_HSE06": "One Ir lies on a 6-fold site of Ti, with 6 O at 1.96 to 2.02 Å.", "relaxation_energy_eV": {"HSE06": 0.67, "DD-r²SCAN": 0.64, "HISS": 0.76, "r²SCAN": 0.53}, "phonon_energy_meV": {"HSE06": 24, "DD-r²SCAN": 36, "HISS": 60, "r²SCAN": 40}, "Huang_Rhys_factor": {"HSE06": 20.0, "DD-r²SCAN": 13.0, "HISS": 11.0, "r²SCAN": 9.6}}, {"charge": -1, "net_spin_μB": 0, "structure_in_HSE06": "One Ir lies on a 6-fold site of Ti, with 6 O at 2.01 to 2.04 Å.", "relaxation_energy_eV": {"HSE06": 0.67, "DD-r²SCAN": 0.63, "HISS": 0.75, "r²SCAN": 0.52}, "phonon_energy_meV": {"HSE06": 24, "DD-r²SCAN": 36, "HISS": 59, "r²SCAN": 40}, "Huang_Rhys_factor": {"HSE06": 20.0, "DD-r²SCAN": 13.0, "HISS": 11.0, "r²SCAN": 9.3}}], "electron_capture": {"reaction": "Ir_Ti(0) + e⁻ → Ir_Ti(-1)", "centre": "neutral", "energy_released_eV": {"HSE06": 1.54, "DD-r²SCAN": 1.53, "HISS": 1.75, "r²SCAN": 0.98}, "Marcus's_barrier_eV": {"HSE06": 0.28, "DD-r²SCAN": 0.31, "HISS": 0.33, "r²SCAN": 0.1}, "emitted_light_eV": {"HSE06": 0.87, "DD-r²SCAN": 0.9, "HISS": 1.0, "r²SCAN": 0.46}, "its_width_at_0_K_eV": {"HSE06": 0.43, "DD-r²SCAN": 0.45, "HISS": 0.54}, "absorbed_light_that_frees_the_carrier_eV": {"HSE06": 2.21, "DD-r²SCAN": 2.17, "HISS": 2.51, "r²SCAN": 1.52}, "doubts_on_the_cross_section": "With the coupling at Ir_Ti(0) instead, HSE06 gives 1.6e-21 cm².", "direct_multiphonon_cross_section_at_300_K_cm²": {"HSE06": 3.6e-19, "DD-r²SCAN": 1.2e-19, "HISS": 7.4e-20, "r²SCAN": 5.5e-18}, "its_range_among_the_hybrids_in_decades": 0.7, "in_HSE06": {"coupling_eV_per_u½Å": 0.0034, "coupling_taken_at": "Ir_Ti(-1)", "Sommerfeld_factor_at_300_K": 1.0, "coefficient_at_300_K_cm³_per_s": 4.4e-12, "cross_section_cm²": {"150 K": 2e-19, "450 K": 7.2e-19}, "its_activation_energy_near_300_K_eV": 0.04}}, "hole_capture": {"reaction": "Ir_Ti(-1) + h⁺ → Ir_Ti(0)", "centre": "attractive", "energy_released_eV": {"HSE06": 1.88, "DD-r²SCAN": 1.94, "HISS": 2.4, "r²SCAN": 1.23}, "Marcus's_barrier_eV": {"HSE06": 0.55, "DD-r²SCAN": 0.67, "HISS": 0.89, "r²SCAN": 0.23}, "emitted_light_eV": {"HSE06": 1.21, "DD-r²SCAN": 1.3, "HISS": 1.64, "r²SCAN": 0.7}, "its_width_at_0_K_eV": {"HSE06": 0.43, "DD-r²SCAN": 0.46, "HISS": 0.54, "r²SCAN": 0.44}, "absorbed_light_that_frees_the_carrier_eV": {"HSE06": 2.55, "DD-r²SCAN": 2.58, "HISS": 3.16, "r²SCAN": 1.75}, "doubts_on_the_cross_section": "An attractive centre often captures much faster through its hydrogen-like states.", "direct_multiphonon_cross_section_at_300_K_cm²": {"HSE06": 5.8e-20, "DD-r²SCAN": 1.1e-20, "HISS": 4e-22, "r²SCAN": 1.2e-17}, "its_range_among_the_hybrids_in_decades": 2.2, "in_HSE06": {"coupling_eV_per_u½Å": 0.01, "coupling_taken_at": "Ir_Ti(0)", "Sommerfeld_factor_at_300_K": 1.3, "coefficient_at_300_K_cm³_per_s": 4.2e-13, "cross_section_cm²": {"150 K": 2.3e-20, "450 K": 1.9e-19}, "its_activation_energy_near_300_K_eV": 0.06}}, "agreement_between_methods": {"the_level_lies": {"in the gap's upper half": "HSE06, DD-r²SCAN, HISS and r²SCAN"}, "the_lower_barrier_on_the_curves_is": {"the electron's": "HSE06, DD-r²SCAN, HISS and r²SCAN"}, "the_electron's_capture_is": {"inverted": "HSE06, DD-r²SCAN, HISS and r²SCAN"}, "the_hole's_capture_is": {"inverted": "HSE06, DD-r²SCAN, HISS and r²SCAN"}, "range_of_λ_among_the_hybrids_as_percent_of_its_mean": 17}, "atoms_in_HSE06": {"orbital_that_takes_the_carrier": "By Löwdin's projections at x = 0.5 and one k-point, which can make like atoms differ, it has 61% on Ir1 (mostly d), 6% on O1 (mostly p) and 5% on O2 (mostly p), and 2% on the half of the atoms that is furthest from the defect.", "bonds_and_near_distances_that_change_most_Å_from_0_to_-1": ["O9–Ti4 2.075 → 1.977", "Ti1–O7 1.921 → 2.011", "O8–Ti1 2.056 → 1.972", "O1–Ti3 1.981 → 1.897", "O10–Ti1 1.946 → 2.030", "Ti2–O8 1.922 → 2.000"], "columns": "atom | place at x = 0, in Å from the defect's middle | move to x = 1, in Å | moments at x = 0 and 1, in μB | Bader charges likewise", "nearest_atoms": ["Ir1 | 0.00 0.00 0.00 | -0.01 0.00 0.00 | 0.66 0.00 | 1.93 1.61", "O1 | 1.39 1.38 0.00 | 0.03 0.04 0.01 | 0.08 0.00 | -1.14 -1.14", "O2 | -1.39 -1.39 0.00 | -0.04 -0.04 -0.01 | 0.07 0.00 | -1.14 -1.15", "O3 | 0.90 -0.92 1.52 | 0.03 -0.02 0.03 | 0.05 0.00 | -1.14 -1.14", "O4 | -0.92 0.91 -1.51 | -0.03 0.03 -0.03 | 0.05 0.00 | -1.14 -1.14", "O5 | -0.93 0.92 1.54 | -0.01 0.02 0.00 | 0.01 0.00 | -1.14 -1.14", "O6 | 0.92 -0.93 -1.54 | 0.01 -0.01 -0.01 | 0.01 0.00 | -1.14 -1.14", "Ti1 | 0.06 0.03 -2.94 | -0.08 -0.04 0.08 | 0.00 0.00 | 2.46 2.43", "O7 | 1.40 1.40 -2.95 | 0.01 0.00 0.01 | 0.00 0.00 | -1.23 -1.23", "O8 | -1.42 -1.41 -2.96 | 0.01 0.00 0.00 | 0.00 0.00 | -1.22 -1.23", "Ti2 | -2.33 -2.27 -1.50 | -0.02 -0.06 0.06 | 0.01 0.00 | 2.46 2.44", "Ti3 | 2.35 2.28 -1.48 | -0.09 -0.03 0.00 | 0.01 0.00 | 2.46 2.44", "O9 | 3.17 3.17 0.00 | 0.02 0.02 0.00 | 0.00 0.00 | -1.23 -1.24", "O10 | 0.89 -0.90 -4.44 | 0.00 0.00 0.00 | 0.00 0.00 | -1.23 -1.23", "Ti4 | 4.65 4.63 0.00 | -0.02 -0.08 0.00 | 0.00 0.00 | 2.46 2.45", "Ti5 | -2.29 -2.34 -7.38 | 0.01 0.09 0.03 | 0.00 0.00 | 2.46 2.45"]}, "curves_in_HSE06": {"columns": "x | Q in u½Å | the cell's energy in eV above its own minimum, of Ir_Ti(0) | of Ir_Ti(-1). Brackets mark a point that the curve leaves out, as one charge's electrons are changing their state there or before it, and a dash one that wasn't obtained.", "points": ["-2.16 | -5.36 | 2.631 | 4.393", "-1.65 | -4.09 | 1.429 | 2.971", "-1.13 | -2.80 | 0.625 | 1.866", "-0.57 | -1.42 | 0.152 | 1.009", "0.00 | 0.00 | 0.000 | 0.411", "0.25 | 0.62 | 0.027 | 0.234", "0.50 | 1.24 | 0.106 | 0.106", "0.75 | 1.86 | 0.235 | 0.027", "1.00 | 2.48 | 0.414 | 0.000", "1.57 | 3.90 | 1.026 | 0.153", "2.12 | 5.26 | 1.908 | 0.626", "2.63 | 6.53 | (3.063) | 1.428", "3.14 | 7.79 | (4.485) | 2.630"]}, "host_crystal": {"primitive_cell_Å": ["0.0000 0.0000 2.9532", "4.5962 0.0000 0.0000", "0.0000 4.5962 0.0000"], "supercell_matrix": [[3, 0, 2], [-3, 2, 0], [-3, 0, 2]], "nearest_image_Å": 12.8, "means_over_directions_in_r²SCAN": {"optical_permittivity": 7.0, "static_permittivity": 562.0, "mean_longitudinal_optical_phonon_meV": 95}, "masses_of_one_band_and_valley_in_HSE06": {"electron": {"density_of_states": 0.89, "harmonic_mean": 0.84}, "hole": {"density_of_states": 2.6, "harmonic_mean": 2.6}}}, "run_times": ["HSE06 relaxation and search for lower electronic states in our DFT code, 3 runs (144 atoms): 33 to 60 s each on one H100.", "HSE06 in our DFT code: both charges' relaxations, the points of both curves, and the searches for lower electronic states (144 atoms): 214 s on one H100.", "HSE06 relaxation of the perfect supercell, and band edges in the primitive cell, in our DFT code (144 atoms): 18 s on one H200.", "HSE06 electron–phonon couplings with the band edges in our DFT code (144 atoms): 132 s on one H100.", "DD-r²SCAN in our DFT code: both charges' relaxations, the points of both curves, and the searches for lower electronic states (144 atoms): 276 s on one H100.", "DD-r²SCAN relaxation of the perfect supercell, and band edges in the primitive cell, in our DFT code (144 atoms): 15 s on one H100.", "HISS in our DFT code: both charges' relaxations, the points of both curves, and the searches for lower electronic states (144 atoms): 300 s on one H100.", "HISS relaxation of the perfect supercell, and band edges in the primitive cell, in our DFT code (144 atoms): 29 s on one H100.", "r²SCAN in our DFT code: both charges' relaxations, the points of both curves, and the searches for lower electronic states (144 atoms): 1,407 s on 32 vCPUs (AMD EPYC 9755).", "r²SCAN relaxation of the perfect supercell, and band edges in the primitive cell, in our DFT code (144 atoms): 21 s on 32 vCPUs (AMD EPYC 9755)."]}